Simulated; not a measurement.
{"material": "amorphous SiO₂/largely crystalline HfO₂ with an oxide layer of 75% Al and 25% V", "family": "dipole layers between amorphous silica and largely crystalline hafnia", "design": {"dopant": "V", "codopant": "Al", "share": 75}, "added_cations_1e14_per_cm2": {"Al": 5.44, "V": 1.81}, "method": "Learned potentials made this structure. NEP89 quenched the two films, and PET-MAD relaxed them, and then, with every mass set to 25 u, melted the middle of the stack at 5000 K, held it at 3200 K for 4.5 ps, cooled it to 1400 K in 9 ps and then to 100 K, and relaxed it. r²SCAN at 500 eV (PAW, Γ point, dipole correction) then relaxed it for up to 12 steps, towards 0.12 eV/Å. Atoms tagged 0 stayed where the potentials put them, and those tagged 2 moved as one body. The undoped stacks' and crystalline oxides' values were calculated beforehand in the DFT code, with the same PAW files. A threshold shift is the vacuum step of a blank, which is the same stack with a layer of HfO₂, less this stack's.", "check_against_measurements": "This method missed its check: for six elements, differences between mean shifts were 0.32 V off, where 0.25 was allowed and predicting no change gives 0.44. That supports a large change's direction, and not its size. The other quantities are unchecked. Measured with Al alone, in other stacks: +40 mV for each 10¹⁴/cm² (Suarez-Segovia et al., IEEE Electron Device Letters), and +0.12 V for 0.56 nm of its oxide (Zheng et al., IEEE Transactions on Electron Devices, 2022). No measured shift was compared for V.", "limits": "There is no silicon channel, gate metal or fixed charge, and the layer was put at the interface by hand. The potentials have no explicit long-range electrostatics. PET-MAD's energies favour large dipoles more than r²SCAN's do, so it probably exaggerates differences between layers. The slab's free faces can set its gap. The melt's height is fixed by an assumed volume for each oxide, which the added thickness mostly repeats.", "note": "This is one small glass. Its step scatters from glass to glass by 0.6 to 1.2 V, depending on the layer, so only the mean of many is a prediction. A state's shares are as the DFT code divides it among the atoms, and another division would give other shares.", "zero_of_the_shifts": "The blank only adds HfO₂ to HfO₂, which should shift nothing, yet its vacuum step lies 0.26 ± 0.05 V from that of the stack with no layer, for an unknown cause. So the zero of these shifts is unsure by about that much, and those from the blank were mostly more negative than the measured ones.", "threshold_shift_of_all_cells_V": {"mean": 0.284, "standard_error": 0.077, "cells": 127, "mean_from_the_stack_with_no_layer": 0.555}, "r2SCAN": {"vacuum_step_hafnia_less_silica_eV": -3.163, "slab_gap_eV": 0.792, "highest_filled_state_shares": {"O": 0.96, "Si": 0.03, "Hf": 0.0, "Al": 0.02, "V": 0.0}, "lowest_empty_state_shares": {"O": 0.22, "Si": 0.0, "Hf": 0.03, "Al": 0.0, "V": 0.76}, "threshold_shift_V": 1.897, "largest_force_left_eV_per_angstrom": 0.3, "dopants": {"Al": {"effective_coordination_number": 4.0, "oxygen_bond_angstrom": 1.779, "share_of_its_oxygens_on_Si": 0.45, "share_of_its_oxygens_on_Hf": 0.55}, "V": {"effective_coordination_number": 4.18, "oxygen_bond_angstrom": 1.742, "share_of_its_oxygens_on_Si": 0.11, "share_of_its_oxygens_on_Hf": 0.78}}, "Si_O_Si_bridges": 42, "oxygens_on_one_Si": 12, "O_O_bonds": 0}, "structure_from_the_learned_potentials": {"cell_angstrom": [10.5, 10.5, 29.0], "elements": "O O Si O O O O O O Si Si O Si Si Si O O O Si O O O Si O O O Si Si O O Si O O O Si O Si O O Si O O O O O Si O Si O Si Si O O Si Si Si O O O O O Si O O O O Si Si O O O O Hf O O Hf Hf O O Hf O O O Hf O O O O O O O O O Hf O O O Hf Hf O O Hf O Hf O O Hf O Hf O Hf O O O Hf O Hf Hf O O O O O Hf Hf O Hf Hf Hf Hf O O O O O O Hf O O O O Hf O O O O O Al O O Al O Al Al Al O V O O O O O Al O O V", "tags": "0111101110000010111110111110000101101110001000100110001101101110110101012112212111112221121122221122211112222121211112222211211211111122112222221111111111111111111111", "positions_angstrom": [[4.499, 5.243, 8.248], [1.863, 2.386, 9.932], [5.872, 6.065, 14.178], [7.974, 0.368, 11.271], [3.663, 8.641, 12.103], [5.368, 9.921, 8.077], [7.626, 6.457, 11.384], [10.288, 0.104, 13.81], [0.455, 4.592, 11.728], [0.792, 3.009, 8.898], [7.914, 2.068, 6.624], [8.447, 5.785, 8.757], [2.76, 0.124, 5.883], [0.438, 2.083, 6.113], [0.485, 9.632, 12.762], [2.792, 8.955, 5.47], [9.87, 6.557, 13.04], [10.059, 6.66, 10.371], [0.287, 6.211, 11.737], [9.979, 9.163, 11.609], [1.699, 10.271, 11.963], [0.823, 3.657, 5.729], [8.401, 9.314, 11.32], [5.922, 1.067, 10.048], [8.382, 4.143, 11.586], [6.129, 4.652, 10.318], [2.95, 2.54, 11.136], [3.788, 9.513, 8.271], [1.086, 4.467, 8.179], [6.609, 2.054, 5.619], [2.963, 7.455, 6.301], [4.09, 6.352, 10.693], [4.731, 3.863, 5.993], [6.24, 4.96, 13.054], [4.598, 5.014, 9.896], [4.02, 1.155, 5.465], [3.266, 7.018, 11.95], [8.567, 1.599, 14.952], [6.449, 2.597, 12.05], [8.201, 5.135, 7.3], [9.337, 1.757, 5.87], [6.716, 5.608, 6.731], [9.819, 2.289, 12.541], [8.079, 3.522, 7.328], [2.84, 0.066, 7.503], [6.01, 0.874, 8.493], [8.145, 8.43, 9.954], [5.057, 2.26, 6.151], [9.622, 5.495, 6.53], [9.821, 3.463, 11.434], [6.788, 4.168, 11.723], [3.342, 8.028, 7.778], [1.396, 0.926, 5.423], [5.08, 5.308, 6.718], [3.161, 10.021, 11.325], [8.488, 6.79, 10.057], [7.493, 1.018, 7.814], [3.689, 1.074, 11.327], [2.426, 2.978, 12.576], [1.676, 6.366, 6.318], [3.847, 3.717, 10.475], [6.513, 1.076, 11.545], [9.961, 3.051, 9.854], [4.261, 6.503, 5.92], [3.321, 9.563, 9.798], [3.351, 6.078, 13.264], [0.707, 5.04, 6.667], [9.911, 1.666, 14.055], [0.707, 1.94, 7.695], [1.683, 7.0, 11.604], [5.08, 1.998, 7.764], [5.807, 0.114, 12.633], [9.251, 4.763, 22.038], [2.302, 10.34, 19.879], [5.903, 0.377, 15.564], [3.999, 2.176, 23.143], [7.499, 2.177, 23.145], [0.983, 8.427, 13.778], [5.748, 6.126, 23.518], [2.266, 3.556, 17.48], [2.33, 2.407, 19.439], [5.753, 7.511, 19.648], [0.514, 10.356, 17.994], [2.289, 9.243, 18.08], [0.495, 8.9, 21.762], [9.252, 3.321, 23.567], [3.999, 8.899, 21.759], [2.248, 5.39, 19.936], [7.991, 0.276, 17.649], [4.003, 6.177, 21.56], [6.995, 5.69, 17.573], [4.085, 10.26, 17.937], [7.493, 8.898, 21.76], [9.244, 10.012, 22.045], [7.497, 6.179, 21.56], [9.244, 0.877, 23.518], [5.816, 4.978, 19.872], [9.499, 8.959, 18.301], [5.747, 10.015, 22.048], [7.504, 3.649, 21.752], [2.248, 3.318, 23.561], [0.637, 1.198, 19.464], [3.673, 7.738, 18.331], [5.897, 4.001, 17.632], [9.327, 2.31, 19.752], [0.499, 6.18, 21.558], [5.752, 4.765, 22.036], [5.748, 0.88, 23.524], [0.496, 7.422, 23.148], [9.209, 10.243, 19.913], [3.998, 7.423, 23.148], [3.926, 4.729, 17.964], [9.243, 8.567, 23.572], [9.224, 7.433, 19.646], [7.518, 1.126, 19.402], [9.173, 4.91, 19.794], [7.434, 6.442, 19.378], [0.497, 2.176, 23.142], [2.247, 6.123, 23.514], [4.001, 3.647, 21.75], [2.247, 0.877, 23.515], [0.495, 0.928, 21.558], [8.128, 3.322, 17.715], [5.501, 8.813, 18.109], [7.494, 7.423, 23.149], [1.866, 6.569, 15.646], [0.4, 6.179, 19.472], [2.247, 10.01, 22.043], [6.105, 9.32, 14.053], [4.117, 6.11, 19.466], [0.424, 4.852, 17.96], [5.87, 2.333, 19.022], [7.621, 8.139, 17.9], [1.977, 9.164, 16.108], [4.005, 0.928, 21.561], [2.247, 8.566, 23.571], [4.073, 1.281, 19.283], [5.831, 2.992, 16.051], [7.495, 0.929, 21.561], [0.499, 3.648, 21.748], [5.744, 8.57, 23.577], [2.251, 4.762, 22.036], [9.248, 6.125, 23.516], [5.75, 3.323, 23.563], [0.628, 2.379, 14.809], [2.575, 3.998, 15.496], [3.696, 2.129, 17.36], [8.194, 6.947, 12.981], [5.904, 10.333, 19.773], [0.372, 2.49, 17.813], [7.67, 0.458, 15.884], [3.449, 1.445, 14.692], [4.702, 1.672, 15.796], [2.265, 2.601, 14.251], [7.441, 7.707, 16.125], [7.718, 8.684, 12.707], [9.567, 3.556, 18.469], [4.903, 5.577, 15.362], [7.462, 6.542, 14.689], [5.476, 7.511, 13.574], [7.812, 9.261, 15.254], [0.919, 7.891, 18.645], [3.183, 5.583, 14.906], [9.947, 8.035, 16.368], [5.708, 8.201, 16.25], [0.959, 7.991, 15.436]]}, "structure_after_r2SCAN": {"cell_angstrom": [10.5, 10.5, 29.0], "elements": "O O Si O O O O O O Si Si O Si Si Si O O O Si O O O Si O O O Si Si O O Si O O O Si O Si O O Si O O O O O Si O Si O Si Si O O Si Si Si O O O O O Si O O O O Si Si O O O O Hf O O Hf Hf O O Hf O O O Hf O O O O O O O O O Hf O O O Hf Hf O O Hf O Hf O O Hf O Hf O Hf O O O Hf O Hf Hf O O O O O Hf Hf O Hf Hf Hf Hf O O O O O O Hf O O O O Hf O O O O O Al O O Al O Al Al Al O V O O O O O Al O O V", "tags": "0111101110000010111110111110000101101110001000100110001101101110110101012112212111112221121122221122211112222121211112222211211211111122112222221111111111111111111111", "positions_angstrom": [[4.499, 5.243, 8.248], [1.917, 2.493, 9.956], [6.221, 6.167, 13.915], [8.223, 0.462, 11.166], [3.89, 8.781, 12.035], [5.368, 9.921, 8.077], [7.889, 6.525, 11.285], [10.505, 0.111, 13.744], [0.697, 4.668, 11.458], [0.792, 3.009, 8.898], [7.914, 2.068, 6.624], [8.447, 5.785, 8.757], [2.76, 0.124, 5.883], [0.438, 2.083, 6.113], [0.719, 9.709, 12.645], [2.792, 8.955, 5.47], [10.248, 6.66, 12.809], [10.277, 6.763, 10.15], [0.589, 6.288, 11.464], [10.261, 9.273, 11.435], [1.929, 10.468, 11.977], [0.823, 3.657, 5.729], [8.678, 9.422, 11.149], [6.034, 0.96, 10.057], [8.622, 4.212, 11.706], [6.343, 4.65, 10.193], [3.089, 2.654, 11.082], [3.788, 9.513, 8.271], [1.086, 4.467, 8.179], [6.609, 2.054, 5.619], [2.963, 7.455, 6.301], [4.455, 6.474, 10.621], [4.731, 3.863, 5.993], [6.377, 4.984, 12.871], [4.796, 5.071, 9.848], [4.02, 1.155, 5.465], [3.546, 7.159, 11.791], [8.926, 1.798, 14.704], [6.684, 2.642, 11.914], [8.201, 5.135, 7.3], [9.337, 1.757, 5.87], [6.716, 5.608, 6.731], [10.255, 2.339, 12.403], [8.079, 3.522, 7.328], [2.84, 0.066, 7.503], [6.01, 0.874, 8.493], [8.361, 8.518, 9.826], [5.057, 2.26, 6.151], [9.622, 5.495, 6.53], [10.031, 3.537, 11.357], [7.02, 4.2, 11.596], [3.342, 8.028, 7.778], [1.396, 0.926, 5.423], [5.08, 5.308, 6.718], [3.345, 10.157, 11.278], [8.684, 6.875, 9.924], [7.493, 1.018, 7.814], [3.871, 1.202, 11.243], [2.691, 3.108, 12.557], [1.676, 6.366, 6.318], [3.992, 3.825, 10.444], [6.747, 1.116, 11.478], [9.948, 3.044, 9.809], [4.261, 6.503, 5.92], [3.321, 9.616, 9.787], [3.609, 6.252, 13.126], [0.707, 5.04, 6.667], [10.322, 1.737, 13.905], [0.707, 1.94, 7.695], [1.997, 7.051, 11.322], [5.08, 1.998, 7.764], [6.102, 0.233, 12.67], [9.916, 5.356, 21.625], [2.91, 10.906, 19.485], [6.409, 0.489, 15.675], [4.665, 2.77, 22.731], [8.165, 2.77, 22.733], [1.329, 8.466, 13.556], [6.414, 6.719, 23.106], [2.875, 4.168, 17.388], [2.955, 2.933, 19.102], [6.374, 8.119, 19.213], [1.105, 10.887, 17.538], [2.872, 9.822, 17.645], [1.161, 9.493, 21.349], [9.917, 3.914, 23.155], [4.664, 9.492, 21.346], [2.883, 5.888, 19.51], [8.663, 0.654, 17.35], [4.668, 6.77, 21.147], [7.585, 6.235, 17.081], [4.632, 10.883, 17.556], [8.159, 9.491, 21.348], [9.909, 10.605, 21.632], [8.162, 6.772, 21.147], [9.91, 1.47, 23.105], [6.463, 5.588, 19.476], [10.068, 9.49, 17.903], [6.412, 10.609, 21.635], [8.169, 4.242, 21.339], [2.914, 3.912, 23.148], [1.215, 1.694, 19.047], [4.269, 8.375, 18.001], [6.383, 4.46, 17.044], [9.912, 2.871, 19.367], [1.165, 6.773, 21.146], [6.417, 5.358, 21.624], [6.413, 1.474, 23.112], [1.161, 8.015, 22.735], [9.937, 10.812, 19.537], [4.663, 8.017, 22.735], [4.552, 5.371, 17.606], [9.908, 9.16, 23.16], [9.829, 7.966, 19.242], [8.15, 1.685, 19.004], [9.795, 5.46, 19.407], [8.022, 6.994, 18.968], [1.163, 2.769, 22.729], [2.912, 6.717, 23.102], [4.667, 4.241, 21.337], [2.913, 1.47, 23.102], [1.16, 1.522, 21.146], [8.79, 3.92, 17.267], [6.07, 9.413, 17.62], [8.159, 8.016, 22.736], [2.491, 6.849, 15.62], [1.031, 6.763, 19.075], [2.912, 10.604, 21.63], [6.516, 9.322, 13.926], [4.764, 6.729, 19.062], [1.022, 5.405, 17.593], [6.587, 2.92, 18.64], [8.168, 8.615, 17.54], [2.633, 9.505, 15.674], [4.67, 1.522, 21.148], [2.912, 9.159, 23.158], [4.745, 1.844, 18.936], [6.582, 3.232, 15.629], [8.16, 1.522, 21.149], [1.165, 4.242, 21.335], [6.41, 9.163, 23.164], [2.916, 5.356, 21.624], [9.913, 6.719, 23.104], [6.415, 3.916, 23.15], [1.062, 2.319, 14.716], [2.932, 4.214, 15.353], [4.544, 2.876, 17.145], [8.591, 7.048, 12.784], [6.516, 10.929, 19.394], [1.006, 3.04, 17.493], [8.194, 0.566, 15.612], [3.956, 1.686, 14.705], [5.342, 1.965, 15.619], [2.674, 2.714, 14.22], [7.799, 7.702, 15.959], [8.049, 8.772, 12.555], [10.178, 4.119, 18.095], [5.349, 5.666, 15.188], [7.801, 6.644, 14.4], [5.772, 7.601, 13.349], [8.255, 9.325, 15.076], [1.599, 8.495, 18.424], [3.586, 5.746, 14.734], [10.661, 8.39, 16.194], [6.102, 8.349, 15.953], [1.592, 8.247, 15.226]]}, "run_times": ["melt and quench of 2 cells with the learned potential PET-MAD, 64 runs (166 atoms): 2,394 to 5,449 s each on 4 vCPUs (AMD EPYC, Intel Xeon).", "r²SCAN relaxation, 128 runs (166 atoms): 111 to 646 s each on 16 vCPUs (AMD EPYC, Intel Xeon).", "HSE06 single point, 4 runs (166 atoms): 408 to 1,117 s each on 16 vCPUs (AMD EPYC, Intel Xeon)."]}